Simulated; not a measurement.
{"series": "The I1 stacking fault on (0 0 0 1) in wurtzite ZnO, by biaxial strain", "what_changes": "the biaxial strain", "about": "These values are gathered from the members' own records, and the series may have further members that aren't given here. A pair of members is compared in the methods that have both. The methods disagree on it if two put it in opposite orders, each by more than any stated margin, and it's otherwise too close to tell if one is within that margin. Signs are counted likewise. A percentage is null where the mean size is within the margin. Agreement between methods doesn't show that they're right.", "quantities": [{"quantity": "the fault's energy, in mJ/m²", "methods_and_checks": [{"for": ["−2% of biaxial strain", "+2% of biaxial strain"], "about": "r²SCAN relaxed a member in the DFT code, with plane waves and PAW, and any other functional is a single point on that structure, scaled to its own volume but for HSE06 and TASK. The strain lies in the fault's plane, and the crystal is free along the normal. Against measured intrinsic, I2 and single Shockley faults in 20 semiconductors, the median error was 10% (6 mJ/m²) in r²SCAN, 11% in HSE06, 18% in PBEsol and 29% in LDA. r²SCAN missed by a factor of 1.7 to 4.6 in ZnO, where it was low, and in GaN, InN, BeO, ZnS and ZnSe, where it was high. Other stackings' energies weren't checked. The effect of strain or of carriers hasn't been checked against measurements."}, {"for": ["none"], "about": "r²SCAN relaxed a member in the DFT code, with plane waves and PAW, and any other functional is a single point on that structure, scaled to its own volume but for HSE06 and TASK. Against measured intrinsic, I2 and single Shockley faults in 20 semiconductors, the median error was 10% (6 mJ/m²) in r²SCAN, 11% in HSE06, 18% in PBEsol and 29% in LDA. r²SCAN missed by a factor of 1.7 to 4.6 in ZnO, where it was low, and in GaN, InN, BeO, ZnS and ZnSe, where it was high. Other stackings' energies weren't checked."}], "members": [{"member": "−2% of biaxial strain", "r2SCAN": 24.0, "HSE06": 28.9, "PBEsol": 18.5, "LDA": 18.2}, {"member": "none", "r2SCAN": 34.1, "HSE06": 40.9, "PBEsol": 26.7, "LDA": 25.6}, {"member": "+2% of biaxial strain", "r2SCAN": 51.0, "HSE06": 58.8, "PBEsol": 41.2, "LDA": 40.1}], "agreement": {"margin": 2.0, "all methods": {"on_each_member's_sign": {"agree": 3, "disagree": 0}, "on_each_pair's_order": {"agree": 3, "disagree": 0}}, "HSE06 against r2SCAN": {"on_each_member's_sign": {"agree": 3, "disagree": 0}, "on_each_pair's_order": {"agree": 3, "disagree": 0}, "mean_difference": 6.5, "mean_absolute_difference_as_percent_of_the_mean_size": 17.9, "mean_absolute_difference_in_changes_between_members_as_percent_of_their_mean_size": 10.7}, "PBEsol against r2SCAN": {"on_each_member's_sign": {"agree": 3, "disagree": 0}, "on_each_pair's_order": {"agree": 3, "disagree": 0}, "mean_difference": -7.57, "mean_absolute_difference_as_percent_of_the_mean_size": 20.8, "mean_absolute_difference_in_changes_between_members_as_percent_of_their_mean_size": 15.9}, "LDA against r2SCAN": {"on_each_member's_sign": {"agree": 3, "disagree": 0}, "on_each_pair's_order": {"agree": 3, "disagree": 0}, "mean_difference": -8.4, "mean_absolute_difference_as_percent_of_the_mean_size": 23.1, "mean_absolute_difference_in_changes_between_members_as_percent_of_their_mean_size": 18.9}}}, {"quantity": "the narrowing of the gap in the repeated cell, in eV", "methods_and_checks": [{"for": ["−2% of biaxial strain", "+2% of biaxial strain"], "about": "Repeating the fault confines an edge that it doesn't bind, which lessens a narrowing or makes it negative. A lone fault has no such part. r²SCAN relaxed a member in the DFT code, with plane waves and PAW, and any other functional is a single point on that structure, scaled to its own volume but for HSE06 and TASK. Against 12 measured falls of an exciton's energy at stacking faults, HSE06's narrowing had a median error of 23% (0.03 eV). It was within 15% for six of seven faults in 4H-SiC and 78% too large for the (4,1) fault, and 31 to 52% too small in GaN, ZnO and GaAs. Other boundaries' levels weren't checked. Cells half as long again moved five narrowings by 0.02 eV (14%) on average, and more than doubled 3C-SiC's, which is polar. The effect of strain or of carriers hasn't been checked against measurements."}, {"for": ["none"], "about": "Repeating the fault confines an edge that it doesn't bind, which lessens a narrowing or makes it negative. A lone fault has no such part. r²SCAN relaxed a member in the DFT code, with plane waves and PAW, and any other functional is a single point on that structure, scaled to its own volume but for HSE06 and TASK. Against 12 measured falls of an exciton's energy at stacking faults, HSE06's narrowing had a median error of 23% (0.03 eV). It was within 15% for six of seven faults in 4H-SiC and 78% too large for the (4,1) fault, and 31 to 52% too small in GaN, ZnO and GaAs. Other boundaries' levels weren't checked. Cells half as long again moved five narrowings by 0.02 eV (14%) on average, and more than doubled 3C-SiC's, which is polar."}], "members": [{"member": "−2% of biaxial strain", "HSE06": 0.014, "r2SCAN": 0.012, "TASK": 0.017}, {"member": "none", "HSE06": 0.025, "r2SCAN": 0.021, "TASK": 0.03}, {"member": "+2% of biaxial strain", "HSE06": 0.048, "r2SCAN": 0.041, "TASK": 0.057}], "agreement": {"margin": 0.01, "all methods": {"on_each_member's_sign": {"agree": 3, "disagree": 0}, "on_each_pair's_order": {"agree": 2, "disagree": 0, "too_close_to_tell": 1}}, "r2SCAN against HSE06": {"on_each_member's_sign": {"agree": 3, "disagree": 0}, "on_each_pair's_order": {"agree": 2, "disagree": 0, "too_close_to_tell": 1}, "mean_difference": -0.00433, "mean_absolute_difference_as_percent_of_the_mean_size": 14.9, "mean_absolute_difference_in_changes_between_members_as_percent_of_their_mean_size": 14.7}, "TASK against HSE06": {"on_each_member's_sign": {"agree": 3, "disagree": 0}, "on_each_pair's_order": {"agree": 3, "disagree": 0}, "mean_difference": 0.00567, "mean_absolute_difference_as_percent_of_the_mean_size": 19.5, "mean_absolute_difference_in_changes_between_members_as_percent_of_their_mean_size": 17.6}}}]}